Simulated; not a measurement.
{"formula": "LaRh6Si4", "space_group": "P-6m2", "property": "electron–phonon coupling and superconductivity", "method": {"name": "Harmonic phonons and their coupling to the electrons by linear response in r²SCAN, without spin–orbit coupling, and then the isotropic Eliashberg equations, with an assumed μ* of 0.13, the conventional value (arXiv:cond-mat/9604124), which we take at the phonons' root mean square energy", "program": "dft", "known_error": "In our tests on 39 superconductors it gave 0.3 to 5.5 times the measured transition temperature, and typically 1.3 times, on 20 its λ was typically 1.5 times the value inferred from experiment, and a few metals that hardly superconduct, or don't, got transitions of up to 12 K."}, "notes": ["The mesh of phonons stands for a supercell 11 Å wide. The electrons' smearing of 0.4 eV, with which the phonons were calculated, can hide a weak charge-density wave. For the sums over the Fermi surface, the phonons and their coupling were interpolated onto a much denser mesh.", "With an eighth of the points on the mesh for the Fermi surface, λ comes out within 1%. The full mesh's density of states is within 3% of the converged one. The phonons' own mesh wasn't refined. At q = (0, 0, 0.5) and q = (0.5, 0, 0.5) in the reciprocal axes of the cell that is given, where a distortion would double the primitive cell, the phonons are merely interpolated, so an instability there could be missed.", "A transition temperature of zero means that none was found down to 0.1 K."], "values": {"electron_phonon_coupling_lambda": 0.22, "lambda_by_the_element_that_moves": {"La": 0.03, "Rh": 0.14, "Si": 0.05}, "three_lowest_branches_share_of_lambda_percent": 14, "most_strongly_coupled_share_of_the_zone_that_gives_half_of_lambda_percent": 44, "superconducting_temperature_K": 0.0, "superconducting_temperature_at_other_mu_star_K": {"0.10": 0, "0.16": 0}, "superconducting_temperature_anisotropic_K": 0.0, "sommerfeld_coefficient_with_phonon_enhancement_mJ_per_K2_per_mol_of_formula_units": 9.8, "states_of_both_spins_at_fermi_level_per_eV_per_atom": 0.31, "plasma_energy_eV": 3.4, "root_mean_square_fermi_speed_1e6_m_per_s": 0.46, "coupling_weighted_logarithmic_mean_phonon_energy_meV": 21, "coupling_weighted_root_mean_square_phonon_energy_meV": 26, "lambda_times_mean_square_phonon_energy_meV2": 150, "phonon_energy_below_which_half_of_lambda_lies_meV": 21, "highest_phonon_energy_meV": 48}, "structure": {"cell": {"a": 7.009, "c": 3.815}, "sites": [["La", "1a", 0, 0, 0], ["Rh", "3j", 0.5326, 0.4674, 0], ["Rh", "3k", 0.2008, 0.7992, 0.5], ["Si", "1c", "1/3", "2/3", 0], ["Si", "3k", 0.796, 0.204, 0.5]], "relaxed_in": "r²SCAN", "starting_structure": "a calculated one from the Open Quantum Materials Database"}, "ground_state": {"method": "r²SCAN", "program": "dft", "energy_above_hull_meV_per_atom": 0, "magnetic_order": "none"}, "run_times": {"this_property": ["r²SCAN single point, 2 runs (11 atoms): 8 s (96 k-points) and 37 s (637 k-points) on 4 vCPUs (Intel Xeon).", "r²SCAN relaxation (11 atoms, 270 k-points, 3 steps): 18 s on 4 vCPUs (Intel Xeon 6975P-C).", "r²SCAN DFPT electron–phonon coupling with its ground state, Boltzmann resistivity and Eliashberg equations (11 atoms, 324 k-points, 12-point q-mesh, 6,144-point fine k- and q-mesh): 18 min on 60 vCPUs (Intel Xeon).", "Together these used 18 vCPU-hours."]}}